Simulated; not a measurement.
{"title": "Zn in place of Ga, by its depth in GaAs(001)-c(4×4)α", "sort": "surface segregation", "process": "epitaxy on GaAs from the vapour, or its doping, pretreatment or contamination", "equation": "Zn (deep) + Ga (shallow) → Zn (shallow) + Ga (deep)", "surface": "GaAs(001)-c(4×4)α: blocks of three Ga–As dimers on a whole layer of As. It is clean.", "series": [{"series": "surface segregation, as the face changes (dopant: Zn; its sublattice: cation sites; crystal: GaAs; cover: none)", "what_changes": "the face", "here": "(001)-c(4×4)α"}, {"series": "surface segregation, as the dopant changes (its sublattice: cation sites; crystal: GaAs; face: (001)-c(4×4)α; cover: none)", "what_changes": "the dopant", "here": "Zn"}], "method": {"slab": "The slab has 14 atomic layers, and was built at the bulk's r²SCAN+rVV10 lattice constants. Its lowest two layers are held, as is the underside's ending of H on three dangling bonds in four. The top's reconstruction and cover were chosen, and weren't tested against others. The dopant was relaxed from the lattice's sites. No other form, such as an interstitial, was searched for. For this record DFT relaxed all but the 28 held atoms of the slab's 122 (Ga₅₀ZnAs₅₉H₁₂), in a periodic cell of 11.30 by 11.30 Å at 90° (1.28 nm²) that is 32.5 Å high.", "dft": "Plane-wave PAW DFT in our DFT code, with a cutoff of 510 eV (around which the plane waves fade out), a 2×2 mesh of k-points shifted from Γ by 0.5 and 0.5 of a step, Gaussian smearing of 0.02 eV and a dipole correction. Structures were converged on r²SCAN+rVV10's own forces, to 0.03 eV/Å unless a doubt says otherwise, by our optimiser, in which a learned potential only chooses the next point. Each energy is then a single point with a search for lower electronic states, magnetic ones included. The values in HSE06-D3(BJ), rev-vdW-DF2 and RPBE are such single points on r²SCAN+rVV10's structures, and not those methods' own minima or saddles. RPBE has no dispersion term, so can put a state that dispersion binds, as it does a large adsorbed molecule, far too high.", "search": "Each slab was relaxed by DFT from the built lattice, with no search for rebuilt forms, so a lower form may exist.", "warnings": "The optimiser's points go through the program's interface for dynamics, which can warn of a trajectory's energy whenever the search jumps to an unrelated structure. A real change of electronic state at a given structure shows against its single point, and is then listed as a doubt."}, "known_errors": ["This sort of step missed our check against measurements. Against 6 measured segregation enthalpies on Si(001) and Ge(001), r²SCAN+rVV10 was off by 0.29 eV on average (53% of their mean size), and too low in 4. On the same structures the error was 0.30 eV (53%) in HSE06-D3(BJ), 0.26 eV (47%) in rev-vdW-DF2, 0.28 eV (51%) in RPBE. Of 9 differences over 0.3 eV between those cases, r²SCAN+rVV10 had the right sign in 8, and was off by 0.39 eV (72%) on average. The references are all one laboratory's, from growth that may not have reached equilibrium, and no compound was checked.", "On our structures, mostly of non-metals, VASP's single points repeated 133 of r²SCAN+rVV10's barriers to 0.008 eV on average (1% of their mean size), and 159 reaction energies to 0.012 eV (1%). A finer k-mesh moved such values by under 0.01 eV on average (under 1%), and by 0.17 eV at most.", "Segregation energies can depend more on the k-mesh than that average, where the dopant gives a carrier. A dopant can also give its carrier to the surface's own states, and its energy then needn't have levelled off by the deep reference's layer.", "Energies are electronic ones, extrapolated to no smearing, with no zero-point, thermal or entropy terms and no spin–orbit coupling. They hold for this slab and coverage, and the slab's size wasn't varied for this case."], "doubts": ["Some of these results are doubtful; see the notes after them."], "values": [{"quantity": "segregation energy to the top atomic layer", "definition": "The neutral slab's energy with the Zn atom there, less that with it in the ninth atomic layer, so it's negative where the shallower site is favoured. There is one Zn atom to 128 Å² of the face, so neither state is the dilute bulk's. Where a layer has several such sites, the lowest counts. A state whose carrier was spread out was also relaxed from the structure and moments of one in which it's trapped.", "eV": {"r²SCAN+rVV10": -0.49, "HSE06-D3(BJ)": -0.57, "rev-vdW-DF2": -0.42, "RPBE": -0.48}, "agreement": "The slab's 3 methods with dispersion agree on the sign, and span 0.15 eV, or 31% of r²SCAN+rVV10's value. RPBE, without dispersion, has the same sign as r²SCAN+rVV10."}, {"quantity": "segregation energy to the third atomic layer", "definition": "As for the value before, at this site.", "eV": {"r²SCAN+rVV10": -0.14, "HSE06-D3(BJ)": -0.37, "rev-vdW-DF2": 0.08, "RPBE": 0.07}, "agreement": "The slab's 3 methods with dispersion disagree on the sign, and span 0.45 eV, or 321% of r²SCAN+rVV10's value. RPBE, without dispersion, has the opposite sign to r²SCAN+rVV10."}, {"quantity": "segregation energy to the fifth atomic layer", "definition": "As for the value before, at this site.", "eV": {"r²SCAN+rVV10": -0.02, "HSE06-D3(BJ)": -0.04, "rev-vdW-DF2": -0.02, "RPBE": -0.04}, "agreement": "The slab's 3 methods with dispersion agree on the sign, and span 0.02 eV."}, {"quantity": "segregation energy to the seventh atomic layer", "definition": "As for the value before, at this site.", "eV": {"r²SCAN+rVV10": 0.0, "HSE06-D3(BJ)": -0.01, "rev-vdW-DF2": -0.02, "RPBE": -0.02}, "agreement": "The slab's 3 methods with dispersion span 0.02 eV."}], "notes": ["In HSE06-D3(BJ) the total moment of 4 of the states doesn't fit the number of electrons, since levels are partly filled over the k-points. A state with a gap may lie lower in that method."], "states": {"about": "All of these are r²SCAN+rVV10's, unless a key names another method. An atom's number is its place in the cell, and a bonded neighbour is any atom within about 1.3 times the sum of the covalent radii, which at a saddle can be a mere contact. Bader's charges are left out where their basins were doubtful, and on a slab with covalent bonds between like atoms, where their signs can mislead. Löwdin's are on another scale, and are too positive by the electrons that their orbitals miss, as their mean shows. Atoms' moments are Hirshfeld's. A slab's gap and edges are those of the whole thin slab at its k-points, surface states and underside included, so they aren't the material's own. Those points omit Γ, so they can overstate even the slab's gap, and serve only to compare states. The dipole is the whole cell's, and is positive where its positive end is on top.", "each": [{"state": "Zn in the top atomic layer", "formula": "Ga₅₀ZnAs₅₉H₁₂", "forms_relaxed_by_dft": 3, "bonded_neighbours_Å": {"Zn4": "As11 2.43, As10 2.43, As6 2.44"}, "loewdin_charges_e": {"Zn4": 1.16, "mean of all atoms": 0.03}, "gap_eV": {"r²SCAN+rVV10": 0.0, "HSE06-D3(BJ)": 0.0}, "dipole_e_Å": -0.38, "positions_Å": "Zn4 6.46 6.46 24.78; As6 8.14 8.14 25.30; As10 7.01 4.22 24.00; As11 4.22 7.01 24.00"}, {"state": "Zn in the third atomic layer", "formula": "Ga₅₀ZnAs₅₉H₁₂", "forms_relaxed_by_dft": 3, "bonded_neighbours_Å": {"Zn18": "As24 2.43, As25 2.43, As7 2.46, As10 2.47"}, "loewdin_charges_e": {"Zn18": 1.25, "mean of all atoms": 0.03}, "moments_muB": {"cell": 1.0, "As7": 0.54}, "gap_eV": {"r²SCAN+rVV10": 0.31, "HSE06-D3(BJ)": 0.68}, "band_edges_from_the_vacuum_eV": {"r²SCAN+rVV10": {"highest_filled": -4.83, "lowest_empty": -4.52}, "HSE06-D3(BJ)": {"highest_filled": -4.98, "lowest_empty": -4.3}}, "dipole_e_Å": -0.08, "positions_Å": "As7 4.35 1.15 23.84; As10 7.06 4.21 24.01; Zn18 5.65 2.80 22.56; As24 7.03 1.36 21.16; As25 4.16 4.16 21.21"}, {"state": "Zn in the fifth atomic layer", "formula": "Ga₅₀ZnAs₅₉H₁₂", "forms_relaxed_by_dft": 4, "bonded_neighbours_Å": {"Zn36": "As28 2.41, As42 2.44, As25 2.44, As43 2.44"}, "loewdin_charges_e": {"Zn36": 1.26, "mean of all atoms": 0.03}, "gap_eV": {"r²SCAN+rVV10": 0.0, "HSE06-D3(BJ)": 0.0}, "dipole_e_Å": -0.26, "positions_Å": "As25 4.16 4.16 21.23; As28 6.97 6.97 20.94; Zn36 5.50 5.50 19.71; As42 6.98 4.17 18.30; As43 4.17 6.98 18.29"}, {"state": "Zn in the seventh atomic layer", "formula": "Ga₅₀ZnAs₅₉H₁₂", "forms_relaxed_by_dft": 4, "bonded_neighbours_Å": {"Zn52": "As42 2.43, As44 2.43, As60 2.43, As58 2.44"}, "loewdin_charges_e": {"Zn52": 1.26, "mean of all atoms": 0.03}, "gap_eV": {"r²SCAN+rVV10": 0.0, "HSE06-D3(BJ)": 0.0}, "dipole_e_Å": -0.23, "positions_Å": "As42 7.00 4.17 18.28; As44 9.84 7.02 18.28; Zn52 8.41 5.60 16.92; As58 9.81 4.21 15.49; As60 7.03 6.99 15.48"}, {"state": "Zn in the ninth atomic layer", "formula": "Ga₅₀ZnAs₅₉H₁₂", "forms_relaxed_by_dft": 4, "bonded_neighbours_Å": {"Zn68": "As74 2.42, As75 2.42, As60 2.43, As57 2.43"}, "loewdin_charges_e": {"Zn68": 1.26, "mean of all atoms": 0.03}, "gap_eV": {"r²SCAN+rVV10": 0.0, "HSE06-D3(BJ)": 0.0}, "dipole_e_Å": -0.24, "positions_Å": "As57 4.21 4.21 15.44; As60 7.01 7.01 15.47; Zn68 5.61 5.63 14.05; As74 6.99 4.20 12.67; As75 4.22 7.01 12.63"}]}, "notes_on_the_results": {"doubts": ["In the deep reference the dopant's carrier is spread out, while with the dopant in some shallower sites it's trapped on one other atom. Those values include that trapping, which a hybrid tends to favour."]}, "run_times": ["r²SCAN+rVV10 relaxation in our DFT code, with the learned potential PET-MAD choosing the steps, 18 runs (122 atoms): 424 to 4,688 s each on 32 vCPUs (AMD EPYC, AMD EPYC 9755, Intel Xeon).", "r²SCAN+rVV10 single point in our DFT code, with a search for lower electronic states, 18 runs (122 atoms): 206 to 636 s each on 32 vCPUs (AMD EPYC, AMD EPYC 9755, Intel Xeon).", "rev-vdW-DF2 single point in our DFT code, with a search for lower electronic states, 5 runs (122 atoms): 205 to 328 s each on 32 vCPUs (AMD EPYC, AMD EPYC 9755, Intel Xeon).", "RPBE single point in our DFT code, with a search for lower electronic states, 5 runs (122 atoms): 131 to 380 s each on 32 vCPUs (AMD EPYC, AMD EPYC 9755, Intel Xeon).", "HSE06-D3(BJ) single point in our DFT code, with a search for lower electronic states, 5 runs (122 atoms): 974 to 1,526 s each on 60 vCPUs (AMD EPYC, Intel Xeon)."]}